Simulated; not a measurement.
{"formula": "Au2BiTe", "space_group": "R-3m", "property": "plasma frequency and Fermi velocity", "method": {"name": "r²SCAN+rVV10", "program": "The DFT code and BoltzTraP2 26.3.1", "known_error": "In our tests on 28 metals, its plasma frequencies missed the measured ones by 13% in the median and were mostly too high, most of all in the magnets Fe and FeSn, at 1.7 and 2.6 times the measured."}, "notes": ["BoltzTraP2 interpolated the bands from 1513 irreducible k-points. The sums over the Fermi surface are at 300 K, without spin–orbit coupling. The plasma frequency is Drude's, unscreened. All electrons are taken to have one mean free path λ, which isn't calculated. Correlations that make electrons heavier are left out."], "structure": {"cell": {"a": 4.142, "c": 19.674}, "sites": [["Au", "6c", 0, 0, 0.2477], ["Bi", "3a", 0, 0, 0], ["Te", "3b", 0, 0, 0.5]], "relaxed_in": "r²SCAN+rVV10", "starting_structure": "a calculated one from the Alexandria database"}, "values": {"plasma_frequency_eV": 7.45, "rms_fermi_velocity_1e5_m_per_s": 10.4, "resistivity_times_mean_free_path_1e-16_ohm_m2": 9.82, "lowest_plasma_frequency_eV": 7.34, "highest_plasma_frequency_eV": 7.5, "resistivity_times_mean_free_path_along_best_axis_1e-16_ohm_m2": 9.75, "resistivity_times_mean_free_path_along_worst_axis_1e-16_ohm_m2": 9.97}, "ground_state": {"method": "r²SCAN+rVV10", "program": "dft", "energy_above_hull_meV_per_atom": 114, "magnetic_order": "none"}, "notes_on_the_results": {"notes": ["The plasma frequency is 7.50 eV in the ab plane and 7.34 along c, with a root mean square of 7.45. On their own k-mesh, these sums have 0.48 states per eV and atom at the Fermi level.", "The resistivity times λ is 9.75 × 10⁻¹⁶ Ω m² in the ab plane and 9.97 along c, with a harmonic mean of 9.82."]}, "run_times": {"this_property": ["r²SCAN+rVV10 single point with band energies, 5 runs (4 atoms, 500 k-points): from 10 s (bands at 320 k-points) to 22 s (bands at 98 k-points) on 4 vCPUs, summing to 85 s.", "r²SCAN+rVV10 single point with band energies, 2 runs (4 atoms, 500 k-points): 8 s (bands at 663 k-points) and 9 s (bands at 1,513 k-points) on 16 vCPUs (AMD EPYC).", "BoltzTraP2, band interpolation and Boltzmann transport, 4 runs (4 atoms, 5 bands): from 11 s (98 irreducible k-points) to 24 s (1,513 irreducible k-points) on 4 vCPUs (Intel Xeon), summing to 60 s.", "Together these used 14 vCPU-minutes."]}}